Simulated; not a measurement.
{"material": "amorphous Si₃N₄", "defect": "Pd in place of Si", "method": "These results are calculated by density functional theory, in the hybrid HSE06 unless a key names another functional. The film is modelled by 6 periodic cells, with no surface, which were chosen from 32 for a low energy, a wide gap and few dangling bonds. First learned NEP potentials quenched them from the melt at about 20 K/ps and a chosen density, with springs against gas molecules, and the learned PET-MAD-S 1.6 annealed those. r²SCAN then aged each by keeping whichever of over 100 local disturbances lowered it, and r²SCAN+rVV10 relaxed it to zero stress. Plain r²SCAN then relaxed its atoms once more. Each site is a random Si atom of a cell. The film only relaxes about the defect, and isn't melted or annealed with it, so an impurity that was there during growth may be bonded otherwise. Our plane-wave PAW DFT code relaxed each charge at fixed volume and spin, first in r²SCAN (500 eV) from distorted starts and from the neighbouring charges' structures, and then in HSE06 (450 eV) from the best of those, at Γ. Spin–orbit coupling and zero-point motion are left out. Charged cells have Kumagai and Oba's correction, and vertical levels that of Gake et al., both in our own code, with the film's dielectric constants from perturbation theory in r²SCAN, at Γ in one to three of its cells.", "known_error": "In our tests, mostly on vacancies, H and main-group guests in oxides and nitrides, a site's thermodynamic level in HSE06 moved by 0.05 eV in VASP at the same structures (root mean square), by 0.2 in a cell four times as large, and by 0.2 with 60% more starts, which moved a mean of six sites by 0.1. Most hardly moved, and a few by 1 eV or more. Those starts moved HSE06's vertical levels by 0.4 eV, and formation energies in both HSE06 and r²SCAN by 0.2, apart from two sites in Si₃N₄. Where we compared them, HSE06's gaps of such cells lay from about 1.5 eV under measured ones (SiO₂ and AlN) to about 1 over (Nb₂O₅), so whether a level near an edge is in a real film's gap isn't settled.", "check_against_measurements": "We found no measured level of an identified defect in an amorphous nitride. In HSE06, eleven vertical levels in amorphous oxides were 0.9 eV from measured absorption, photoemission and detrapping energies (root mean square), which misses our bar of 0.6, though an absorption also has the attraction that these leave out. The error in a change was 1.2 eV, against 2.1 for predicting none. HSE06's thermodynamic levels in two silicate glasses failed against redox potentials in melts: under 80% of pairs were in order, and changes were worse than predicting none. A melt compensates each charge and these cells don't, and the errors follow the defect's charge, by about 1 eV for each unit.", "warnings": [], "definitions": "A level is the Fermi level at which two relaxed charges are equal in energy, whatever barrier lies between them. A vertical level keeps the atoms of its first charge, and has no attraction between electron and hole. Each method's edges are its own highest filled and lowest empty levels of the same cell with nothing added. They can be tail states, and they and the film's own traps can lie on the miscoordinated atoms that a fast quench leaves. U is the level at which a charge gains an electron less that at which it loses one. It is given only at sites where every carrier is on or beside the defect, and the spin on the Pd changes in both steps with no bond between anions made or broken, so its mean needn't be the difference of the mean levels. A carrier counts as spread if under about half of it lies in a sphere of 15 atoms' volume. So small a cell can't hold a shallow, hydrogen-like state. A state with no unpaired electron is spin-restricted. Each method has its own state of each charge, which is the lowest that it found, except that one with a spread carrier has to be 0.7 eV lower to count, and one with a carrier trapped elsewhere 0.5 eV. Charges that weren't tried can be lower, as the film itself can trap further carriers. A bond is any contact within 0.45 Å of the covalent radii's sum that no third atom bridges at over 80°. Formation energies have the Fermi level at the method's own valence edge, and exchange atoms with fcc Pd and Si. They leave out what the glass itself gained, where undoing the defect shows a gain. If the Pd held all the change, its formal valence would be the charge plus 4.", "charges_tried": ["+1", "0", "−1", "−2", "−3"], "charges_left_out_as_too_large_for_the_cell": ["−4"], "sites": 6, "levels": [{"charges": "+1/0", "above_valence_edge_in_hse06_ev": {"mean": 0.47, "standard_deviation": 0.3, "sites": 6}, "below_conduction_edge_in_hse06_ev": {"mean": 3.74, "standard_deviation": 0.35, "sites": 6}, "above_valence_edge_by_site_in_hse06_ev": [0.16, 0.68, 0.53, 0.39, 0.92, 0.15], "above_valence_edge_where_all_carriers_are_on_or_beside_the_defect_in_hse06_ev": {"mean": 0.65, "standard_deviation": 0.37, "sites": 2}, "above_valence_edge_in_r2scan_ev": {"mean": -0.07, "standard_deviation": 0.31, "sites": 6}, "notes_on_hse06": ["At 4 of the 6 sites a carrier lies mainly on the film's atoms beyond the defect's first neighbours at charge +1, in a trap that the film has anyway or that the defect made."]}, {"charges": "0/−1", "above_valence_edge_in_hse06_ev": {"mean": 1.19, "standard_deviation": 0.65, "sites": 6}, "below_conduction_edge_in_hse06_ev": {"mean": 3.01, "standard_deviation": 0.58, "sites": 6}, "above_valence_edge_by_site_in_hse06_ev": [2.0, 0.95, 1.02, 1.12, 1.86, 0.23], "above_valence_edge_in_r2scan_ev": {"mean": 0.59, "standard_deviation": 0.4, "sites": 6}}, {"charges": "−1/−2", "above_valence_edge_in_hse06_ev": {"mean": 1.92, "standard_deviation": 0.66, "sites": 6}, "below_conduction_edge_in_hse06_ev": {"mean": 2.29, "standard_deviation": 0.68, "sites": 6}, "above_valence_edge_by_site_in_hse06_ev": [1.07, 2.17, 2.58, 2.51, 2.06, 1.15], "above_valence_edge_in_r2scan_ev": {"mean": 1.42, "standard_deviation": 0.63, "sites": 6}, "notes_on_hse06": ["At 1 of the 6 sites the spin changes on the atoms beside the Pd, and hardly on the Pd itself."]}, {"charges": "−2/−3", "above_valence_edge_in_hse06_ev": {"mean": 3.14, "standard_deviation": 0.62, "sites": 6}, "below_conduction_edge_in_hse06_ev": {"mean": 1.07, "standard_deviation": 0.62, "sites": 6}, "above_valence_edge_by_site_in_hse06_ev": [2.6, 3.97, 3.69, 2.41, 2.87, 3.3], "above_valence_edge_in_r2scan_ev": {"mean": 2.53, "standard_deviation": 0.58, "sites": 6}}, {"charges": "0/−2", "above_valence_edge_in_hse06_ev": {"mean": 1.56, "standard_deviation": 0.46, "sites": 6}, "below_conduction_edge_in_hse06_ev": {"mean": 2.65, "standard_deviation": 0.42, "sites": 6}, "above_valence_edge_by_site_in_hse06_ev": [1.53, 1.56, 1.8, 1.81, 1.96, 0.69], "above_valence_edge_in_r2scan_ev": {"mean": 1.01, "standard_deviation": 0.39, "sites": 6}}, {"charges": "−1/−3", "above_valence_edge_in_hse06_ev": {"mean": 2.53, "standard_deviation": 0.5, "sites": 6}, "below_conduction_edge_in_hse06_ev": {"mean": 1.68, "standard_deviation": 0.51, "sites": 6}, "above_valence_edge_by_site_in_hse06_ev": [1.84, 3.07, 3.14, 2.46, 2.46, 2.23], "above_valence_edge_in_r2scan_ev": {"mean": 1.97, "standard_deviation": 0.49, "sites": 6}}], "vertical_levels": [{"from_charge": "+1", "to_charge": "0", "above_valence_edge_in_hse06_ev": {"mean": 1.53, "standard_deviation": 0.25, "sites": 2}, "below_conduction_edge_in_hse06_ev": {"mean": 2.59, "standard_deviation": 0.27, "sites": 2}, "above_valence_edge_by_site_in_hse06_ev": [null, null, null, 1.35, 1.7, null], "notes_on_hse06": ["At 4 of the 6 sites there is no value, as a carrier lay away from the defect, the orbital nearest the gap wasn't the defect's, the changed state wasn't found on it, or a calculation failed. The mean leaves such sites out."]}, {"from_charge": "0", "to_charge": "+1", "above_valence_edge_in_hse06_ev": {"mean": 0.17, "sites": 1}, "below_conduction_edge_in_hse06_ev": {"mean": 3.93, "sites": 1}, "above_valence_edge_by_site_in_hse06_ev": [null, null, null, null, 0.17, null], "notes_on_hse06": ["At 5 of the 6 sites there is no value, as a carrier lay away from the defect, the orbital nearest the gap wasn't the defect's, the changed state wasn't found on it, or a calculation failed. The mean leaves such sites out."]}, {"from_charge": "0", "to_charge": "−1", "above_valence_edge_in_hse06_ev": {"mean": 2.19, "standard_deviation": 0.82, "sites": 6}, "below_conduction_edge_in_hse06_ev": {"mean": 2.02, "standard_deviation": 0.79, "sites": 6}, "above_valence_edge_by_site_in_hse06_ev": [3.26, 1.6, 1.76, 2.06, 3.16, 1.32]}, {"from_charge": "−1", "to_charge": "0", "above_valence_edge_in_hse06_ev": {"mean": 0.39, "standard_deviation": 0.21, "sites": 4}, "below_conduction_edge_in_hse06_ev": {"mean": 3.84, "standard_deviation": 0.3, "sites": 4}, "above_valence_edge_by_site_in_hse06_ev": [null, 0.35, 0.33, 0.18, 0.68, null], "notes_on_hse06": ["At 2 of the 6 sites there is no value, as a carrier lay away from the defect, the orbital nearest the gap wasn't the defect's, the changed state wasn't found on it, or a calculation failed. The mean leaves such sites out."]}, {"from_charge": "−1", "to_charge": "−2", "above_valence_edge_in_hse06_ev": {"mean": 2.72, "standard_deviation": 0.61, "sites": 6}, "below_conduction_edge_in_hse06_ev": {"mean": 1.49, "standard_deviation": 0.64, "sites": 6}, "above_valence_edge_by_site_in_hse06_ev": [1.99, 2.86, 3.24, 3.44, 2.78, 2.0]}, {"from_charge": "−2", "to_charge": "−1", "above_valence_edge_in_hse06_ev": {"mean": 1.16, "standard_deviation": 0.63, "sites": 5}, "below_conduction_edge_in_hse06_ev": {"mean": 3.01, "standard_deviation": 0.55, "sites": 5}, "above_valence_edge_by_site_in_hse06_ev": [null, 1.47, 1.87, 0.5, 1.46, 0.48], "notes_on_hse06": ["At 1 of the 6 sites there is no value, as a carrier lay away from the defect, the orbital nearest the gap wasn't the defect's, the changed state wasn't found on it, or a calculation failed. The mean leaves such sites out."]}, {"from_charge": "−2", "to_charge": "−3", "above_valence_edge_in_hse06_ev": {"mean": 4.2, "standard_deviation": 0.66, "sites": 6}, "below_conduction_edge_in_hse06_ev": {"mean": 0.01, "standard_deviation": 0.61, "sites": 6}, "above_valence_edge_by_site_in_hse06_ev": [4.12, 5.03, 4.66, 3.07, 4.1, 4.23], "notes_on_hse06": ["At 3 of the 6 sites it lies within the conduction band."]}, {"from_charge": "−3", "to_charge": "−2", "above_valence_edge_in_hse06_ev": {"mean": 2.08, "standard_deviation": 0.36, "sites": 6}, "below_conduction_edge_in_hse06_ev": {"mean": 2.13, "standard_deviation": 0.45, "sites": 6}, "above_valence_edge_by_site_in_hse06_ev": [1.73, 2.28, 2.58, 1.79, 1.79, 2.34]}], "u_by_charge_in_hse06_ev": {"−1": {"mean": 1.24, "standard_deviation": 0.32, "sites": 3}, "−2": {"mean": 1.48, "standard_deviation": 0.53, "sites": 5}}, "states_in_hse06": [{"charge": "+1", "sites_by_where_its_carriers_lie": {"some trapped elsewhere in the film": 4, "on or beside the defect": 2}, "sites_where_it_is_the_lowest_of_the_charges_tried_somewhere_in_the_gap": 6, "sites_by_unpaired_electrons": {"1": 5, "3": 1}, "sites_by_element_with_most_spin": {"N": 6}, "sites_with_a_new_bond_between_anions": {"N–N": 4}, "the_guests_spin_and_bonds_are_of": "the 2 of these sites with no carrier elsewhere", "spin_on_the_added_Pd_where_the_state_has_unpaired_electrons": {"mean": 0.2, "standard_deviation": 0.14, "sites": 2}, "bonds_of_the_added_Pd": {"N": {"mean_number": 3.5, "mean_length_angstrom": 2.14}, "Si": {"mean_number": 0.5, "mean_length_angstrom": 2.33}}, "formation_energy_in_r2scan_ev": {"mean": 6.35, "standard_deviation": 1.37, "sites": 6}}, {"charge": "0", "sites_by_where_its_carriers_lie": {"on or beside the defect": 6}, "sites_where_it_is_the_lowest_of_the_charges_tried_somewhere_in_the_gap": 6, "sites_by_unpaired_electrons": {"0": 5, "2": 1}, "sites_by_element_with_most_spin": {"N": 1}, "sites_with_a_new_bond_between_anions": {"N–N": 2}, "spin_on_the_added_Pd_where_the_state_has_unpaired_electrons": {"mean": 0.33, "sites": 1}, "bonds_of_the_added_Pd": {"N": {"mean_number": 4.0, "mean_length_angstrom": 2.03}, "Si": {"mean_number": 0.2, "mean_length_angstrom": 2.46}}, "formation_energy_in_r2scan_ev": {"mean": 6.28, "standard_deviation": 1.48, "sites": 6}}, {"charge": "−1", "sites_by_where_its_carriers_lie": {"on or beside the defect": 6}, "sites_where_it_is_the_lowest_of_the_charges_tried_somewhere_in_the_gap": 5, "sites_by_unpaired_electrons": {"1": 6}, "sites_by_element_with_most_spin": {"Pd": 3, "N": 3}, "spin_on_the_added_Pd_where_the_state_has_unpaired_electrons": {"mean": 0.34, "standard_deviation": 0.16, "sites": 6}, "bonds_of_the_added_Pd": {"N": {"mean_number": 4.3, "mean_length_angstrom": 2.08}}, "formation_energy_in_r2scan_ev": {"mean": 6.87, "standard_deviation": 1.34, "sites": 6}}, {"charge": "−2", "sites_by_where_its_carriers_lie": {"on or beside the defect": 6}, "sites_where_it_is_the_lowest_of_the_charges_tried_somewhere_in_the_gap": 5, "sites_by_unpaired_electrons": {"0": 6}, "bonds_of_the_added_Pd": {"N": {"mean_number": 4.2, "mean_length_angstrom": 2.13}, "Si": {"mean_number": 0.2, "mean_length_angstrom": 2.42}}, "formation_energy_in_r2scan_ev": {"mean": 8.29, "standard_deviation": 1.39, "sites": 6}}, {"charge": "−3", "sites_by_where_its_carriers_lie": {"on or beside the defect": 6}, "sites_where_it_is_the_lowest_of_the_charges_tried_somewhere_in_the_gap": 6, "sites_by_unpaired_electrons": {"1": 6}, "sites_by_element_with_most_spin": {"Pd": 6}, "spin_on_the_added_Pd_where_the_state_has_unpaired_electrons": {"mean": 0.63, "standard_deviation": 0.07, "sites": 6}, "bonds_of_the_added_Pd": {"N": {"mean_number": 3.7, "mean_length_angstrom": 2.19}, "Si": {"mean_number": 0.5, "mean_length_angstrom": 2.36}}, "formation_energy_in_r2scan_ev": {"mean": 10.82, "standard_deviation": 1.62, "sites": 6}}], "film": {"cells": 6, "atoms_in_a_cell": {"N": 64, "Si": 48}, "atoms_of_all_its_cells_by_number_of_bonds_in_r2scan": {"N": {"2": 9, "3": 355, "4": 20}, "Si": {"4": 277, "5": 11}}, "density_in_r2scan_rvv10_g_per_cm3": 3.07, "static_dielectric_constant_in_r2scan": 8.51, "electronic_dielectric_constant_in_r2scan": 4.21, "gap_in_hse06_ev": 4.21, "gap_in_r2scan_ev": 3.29, "cells_found_to_trap_one_hole_stably_with_nothing_added_in_hse06": "6 of 6", "level_of_that_hole_above_valence_edge_in_hse06_ev": {"mean": 0.37, "standard_deviation": 0.08, "sites": 6}, "cells_found_to_trap_one_electron_stably_with_nothing_added_in_hse06": "6 of 6", "level_of_that_electron_above_valence_edge_in_hse06_ev": {"mean": 3.05, "standard_deviation": 0.23, "sites": 6}}, "run_times": ["a batch of r²SCAN relaxations in our DFT code, 159 runs (112 atoms): 10 to 836 s each on 16 vCPUs (AMD EPYC, Intel Xeon).", "a batch of HSE06 relaxations in our DFT code, 46 runs (112 atoms): 22 to 1,251 s each on 16 vCPUs (AMD EPYC).", "a batch of HSE06 single points in our DFT code, 6 runs (112 atoms): 151 to 358 s each on 16 vCPUs (AMD EPYC)."]}